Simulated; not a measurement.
{"formula": "Ca2Pt8P", "space_group": "Amm2", "property": "electric field gradients and quadrupole couplings", "method": {"name": "r²SCAN", "program": "dft", "known_error": "In our tests on 74 crystals, 83 quadrupole couplings of various elements lay typically 10% from the measured ones, and within 25% four times in five, though small ones can be far off."}, "notes": ["The gradients are for atoms at rest. Vzz is the tensor's principal value of largest size. A coupling is the size of eQVzz/h, for the isotope's tabulated quadrupole moment Q (Stone, IAEA, INDC(NDS)-0833, 2021). A site's number counts its element's sites in the structure's order.", "Spin–orbit coupling is left out, which can move the gradients at and beside Pt. In our tests it moved some heavy elements' by next to nothing, and Bi's in Bi₂Se₃ by over half."], "caution": "Some of these results are doubtful; see the notes after them.", "values": {"sites": {"Ca": {"Vzz_1e21_V_per_m2": 1.3, "asymmetry": 0.58, "Vzz_axis": "along a", "isotope": "43Ca", "quadrupole_coupling_size_MHz": 1.28, "highest_NQR_line_MHz": 0.266}, "Pt1": {"Vzz_1e21_V_per_m2": null}, "Pt2": {"Vzz_1e21_V_per_m2": null}, "Pt3": {"Vzz_1e21_V_per_m2": null}, "Pt4": {"Vzz_1e21_V_per_m2": null}, "Pt5": {"Vzz_1e21_V_per_m2": null}, "P": {"Vzz_1e21_V_per_m2": 4.19, "asymmetry": 0.69}}}, "structure": {"cell": {"a": 4.245, "b": 17.352, "c": 5.377}, "sites": [["Ca", "4d", 0, 0.1219, 0], ["Pt", "2a", 0, 0, 0.4884], ["Pt", "2b", 0.5, 0, 0.8659], ["Pt", "4d", 0, 0.2007, 0.5015], ["Pt", "4e", 0.5, 0.1095, 0.4965], ["Pt", "4e", 0.5, 0.2479, 0.757], ["P", "2b", 0.5, 0, 0.2708]], "relaxed_in": "r²SCAN", "starting_structure": "a calculated one, made by putting other elements into a structure from the Materials Project or the Crystallography Open Database and relaxing it with the learned potential PET-OMat"}, "ground_state": {"method": "r²SCAN", "program": "dft", "energy_above_hull_meV_per_atom": 0, "magnetic_order": "none"}, "notes_on_the_results": {"notes": ["In 10²¹ V/m², Vzz comes out as +10.9 (asymmetry 0.93) at Pt1, −17.3 (asymmetry 0.58) at Pt2, −20.2 (asymmetry 0.26) at Pt3, +12.1 (asymmetry 0.71) at Pt4 and −16.3 (asymmetry 1.00) at Pt5. That isn't given as a value, since it's what is left of large parts that cancel, on which our codes have disagreed.", "At P, a coarser mesh of k-points may change the gradient by up to a quarter, or by 0.04 × 10²¹ V/m² where it is small.", "Where the asymmetry is near 1, Vzz's sign and axis say little."]}, "run_times": {"this_property": ["r²SCAN single point with electric field gradients (11 atoms, 960 k-points): 33 s on 16 vCPUs (Intel Xeon).", "r²SCAN single point with electric field gradients (11 atoms, 432 k-points): 56 s on 4 vCPUs (AMD EPYC).", "Together these used 13 vCPU-minutes."]}}